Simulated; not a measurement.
{"film": "amorphous In–Zn oxide (In:Zn = 1:3)", "defect": "one added H", "method": "Plane-wave PAW DFT in VASP 6.6.1, with the potentials In_d, Ga_d_GW, Zn, O and H, at 450 eV, in a periodic amorphous cell of about 72 metal atoms, made self-consistent at the one k-point (¼, ¼, ¼). Each run begins with a rough one in PBEsol, which in a charged cell gives a BRMIX warning, as it starts from neutral atoms. Every run is a single point at a structure that r²SCAN relaxed in our DFT code, in a cell that a learned potential had quenched. A defect's structure is a minimum from a search about one site. It needn't be the lowest there, nor its charge the stable one. The cell has one defect for about 100 O, and a uniform background cancels any charge. Its O are matched to the perfect film's by the least movement, which also names any vacant site, and a distance from the defect is from the nearest of that site and its H. r²SCAN and LAK are meta-GGAs, and HSE06 is a screened hybrid. A shift is a core electron's binding energy, as XPS sees it, less its element's mean in the perfect cell. An initial-state shift has no hole, and is that of the depth of r²SCAN's 1s level, for the metals too. A shift with the hole comes from the cost in total energy of taking an electron from one atom's O 1s, In 3d, Ga 2p or Zn 2p shell and out of the cell, while the valence electrons relax, without spin, and the atoms and the other core electrons are held. That cost less the 1s level's depth is set against its mean over eight O, or two atoms of that metal, drawn at random from the perfect cell, and the difference is added to the initial-state shift. A defect's cell is aligned with the perfect one on the levels of the half of the atoms that lie furthest from the defect. The atoms described are any hydroxyl's O, the nearest metal to any H on metal and, where electrons are trapped, the nearby metal or pair of metals whose spheres gain most s electrons in r²SCAN. Beside an H, those must also match the metals that hold the electrons in our DFT code. If that leaves no O or no metal, the most changed one is added, which is that within 4 Å whose 1s level the defect moves most, up or down. In, Ga and Zn count as bonded to O within 2.65, 2.35 and 2.5 Å, and to H within 2.45, 2.2 and 2.25, and H to O within 1.3.", "film's_making": "The film is modelled by 7 cubic, periodic and stoichiometric cells of 153 atoms, with no surface and no hydrogen of their own. A learned potential cooled each from a melt, at 30 K/ps from 1,900 to 700 K, at no pressure. Most compositions were cooled more slowly, but those like this one then tend to crystallise. 3 more of this film's cells were dropped for beginning to crystallise. r²SCAN relaxed the cells to zero pressure, though a cube keeps a shear stress of about 1 GPa, and aged them: it put a vacancy (neutral, and +2) or a proton at each O, or a hydride beside each metal atom, relaxed, undid that and relaxed again, and kept any form that was over 0.04 eV lower with no O–O or metal–metal bond. A wider search can still find lower ones. A sputtered or ALD film isn't made so, and its structure may differ.", "known_errors": "An initial-state shift can have the wrong sign beside a defect: in our first 450 or so defects, r²SCAN's hole added 0.4 to 1.0 eV at a hydroxyl, and took 0.3 to 1.0 eV from a metal with trapped electrons, 0.2 ± 0.1 from a hydride's metal and 0.1 ± 0.2 from an O beside a vacancy. Beside a charged defect that was alone, with no free carriers, the shifts would be roughly 0.2 eV higher for each positive charge and lower for each negative one, which can be 100% of them, and that isn't added. The few drawn atoms leave the zero of the shifts with a hole unsure by about 0.04 eV, or 8% of a shift of 0.5 eV. In five defects' cells, a cutoff of 600 eV or four k-points moved r²SCAN's shifts by at most 0.01 eV, or 2% of their mean size. Between gases, such shifts were within about 5% of those of PySCF with all electrons, though each metal had only two or three gases. No larger cell was tried, and no second code has repeated a film.", "lab_check": "Against hydroxyls' measured O 1s shifts in eight crystalline hydroxides and oxyhydroxides, r²SCAN's were 14% (0.16 eV) off on average, mostly too small, which passes our bar of 25%. LAK's and HSE06's were 12% off. In amorphous InGaZnO₄, ZnGa₂O₄ and ZnAl₂O₄, seven separations of O 1s from a metal's line, less the same in that metal's own oxide, were 92% (0.23 eV) off in r²SCAN, which misses that bar, though the sources themselves scatter by 0.1 to 0.3 eV. The shifts of metal–metal bonds in GaSe and InSe had the right sign and were 33% too small, but are too few for a test. No shift at a vacancy or a hydride was checked.", "series": "XPS shifts: added H atoms in amorphous In–Zn oxide (In:Zn = 1:3)", "cell": {"name": "cell 2, site 113", "atoms_with_no_defect": "In18 Zn54 O81", "side_Å": 12.27, "film's_density_g/cm³": 6.03}, "charge": "−1", "hydrogen_is": "a hydroxyl", "atoms_within_4_Å_of_the_defect_or_described_below,_by_their_numbers_in_this_cell,_xyz_in_Å": "H 153: 0.00 0.00 0.00; O 136: -0.94 0.20 0.31; O 81: 1.31 -0.44 -0.58; Zn 38: 1.68 -1.05 1.19; Zn 70: -2.05 -0.86 -1.01; In 11: -1.51 2.20 -0.30; Zn 44: -1.81 -0.67 1.88; Zn 27: 2.24 1.06 -1.24; O 85: 0.06 2.51 1.18; O 124: -0.66 -0.87 -2.59; O 107: 0.75 -0.24 2.73; In 7: 1.04 -2.02 -1.97; O 140: -2.01 -2.25 0.61; Zn 42: -0.19 1.52 2.80; Zn 47: 0.06 0.84 -3.12; O 125: -3.09 0.78 -1.02; O 113: -0.70 2.39 -2.24; Zn 23: 2.02 2.64 1.48; O 73: 2.02 3.00 -1.02; O 127: 1.49 -2.97 1.87; O 151: 3.60 -0.81 1.54; In 6: -4.35 0.63 0.71", "about_this_form": ["In r²SCAN this form's highest filled level lies over the conduction edge or within 0.3 eV of it, so in a larger cell the band may take its electrons.", "Its H is bonded as at charge +1, and metals nearby trap the two further electrons. Except in Ga-rich films with no In, such forms nearly always lie over their site's form at +1 in HSE06, even with the Fermi level at the conduction edge."], "atoms": [{"line": "O 1s of atom 136", "is": "a hydroxyl's O", "neighbours_(and_how_many_O_each_metal_has)": "Zn at 2.00 Å (3 O), Zn at 2.02 Å (5 O), In at 2.16 Å (6 O); H at 1.010 Å", "from_the_defect_Å": 1.01, "in_the_perfect_film": "Zn at 1.89 Å (4 O), Zn at 1.93 Å (4 O), In at 2.10 Å (6 O)", "moved_from_there_Å": 2.63, "initial-state_shift_in_r²SCAN_eV": -0.07, "of_which_the_change_from_the_perfect_film_eV": 0.46, "shift_with_the_hole_eV": {"r²SCAN": 0.5, "LAK": 0.56, "HSE06": 0.46}}, {"line": "In 3d of atom 6", "is": "a metal with a share of the trapped electrons", "neighbours": "O at 2.14, 2.20, 2.20, 2.23 and 2.31 Å; nearest metal Zn at 3.02 Å", "from_the_defect_Å": 4.45, "in_the_perfect_film": "O at 2.10, 2.19, 2.20, 2.22, 2.23 and 2.31 Å; nearest metal Zn at 3.00 Å", "moved_from_there_Å": 0.06, "s_electrons_gained_in_r²SCAN": 0.05, "initial-state_shift_in_r²SCAN_eV": 0.29, "of_which_the_change_from_the_perfect_film_eV": 0.4, "shift_with_the_hole_eV": {"r²SCAN": -0.18, "LAK": -0.2, "HSE06": -0.23}}], "other_atoms_within_4_Å": {"columns": "the atom (and its neighbours), its distance from the defect in Å, its initial-state shift in r²SCAN, and the change in that from the perfect film, in eV", "rows": ["O 81 (InZn2) 1.50 0.01 0.15", "Zn 38 (4 O) 2.31 -0.11 0.01", "Zn 70 (5 O, was 4 O) 2.45 -0.42 -0.47", "In 11 (6 O, was 5 O) 2.68 -0.27 -0.23", "Zn 44 (3 O, was 4 O) 2.70 0.77 0.69", "Zn 27 (4 O) 2.77 0.25 0.00", "O 85 (InZn3) 2.77 -0.34 -0.32", "O 124 (In2Zn2) 2.81 0.12 -0.03", "O 107 (In2Zn2, was In2Zn3) 2.84 -0.09 -0.34", "In 7 (5 O) 3.01 -0.05 0.09", "O 140 (Zn4) 3.08 -0.60 -0.53", "Zn 42 (4 O) 3.19 0.23 -0.04", "Zn 47 (4 O) 3.23 0.12 0.03", "O 125 (In2Zn2) 3.35 -0.53 -0.61", "O 113 (In2Zn2) 3.35 -0.22 -0.03", "Zn 23 (4 O, was 5 O) 3.64 -0.08 0.00", "O 73 (InZn3, was InZn4) 3.76 -0.18 -0.05", "O 127 (In2Zn2) 3.82 -0.04 -0.02", "O 151 (InZn3) 4.00 -0.04 -0.06"]}, "initial-state_shifts_in_r²SCAN_of_the_cell's_80_O_other_than_a_hydroxyl's": {"mean_change_from_the_perfect_film_of_the_10_within_4_Å_eV": -0.18, "greatest_eV": {"here": 0.71, "at_the_same_sites_in_the_perfect_film": 0.61}, "number_over_+0.8_eV": {"here": 0, "at_the_same_sites_in_the_perfect_film": 0}}, "rough_addition_to_the_shifts_beside_the_defect_if_it_were_alone,_with_no_background_or_free_carriers,_as_a_point_charge_in_the_film's_calculated_static_permittivity_eV": -0.21, "mean_seconds_for_one_hole_on_16_vCPUs,_with_the_last_two_starting_from_r²SCAN's_orbitals": {"the start in PBEsol": 124, "r²SCAN": 262, "LAK": 362, "HSE06": 2079}, "run_times": ["r²SCAN ground state, with core levels and field gradients, in VASP, 2 runs (153 to 154 atoms): 330 to 766 s each on 16 vCPUs (AMD EPYC, Intel Xeon).", "single points with a core hole in r²SCAN, then LAK, then HSE06, in VASP, 2 runs (154 atoms): 2,745 to 2,911 s each on 16 vCPUs (Intel Xeon).", "LAK ground state, with core levels and field gradients, in VASP (154 atoms): 596 s on 16 vCPUs (AMD EPYC).", "HSE06 ground state, with core levels and field gradients, in VASP (154 atoms): 3,004 s on 16 vCPUs (AMD EPYC)."]}